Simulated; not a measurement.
{"property": "core-level binding energies and their shifts (XPS)", "surface": "bare α-Al₂O₃(1-102)", "species": "AcOH (acetic acid), after a reaction on the surface. It is split into C2H3O2 (bonded to the surface's Al) and H (bonded to the surface's O). Within the adsorbate 1 O–H bond opened.", "structure_from": "r²SCAN+rVV10 in our DFT code relaxed it, after a search with a learned potential. That search was for the whole adsorbate and met this product on the way, so other products may lie lower, and the barrier to it wasn't calculated. In that functional it lies at -3.14 eV from the clean slab and the free adsorbate.", "series": ["Core levels of the products of the adsorption of AcOH on bare Al₂O₃, changing its form and face", "Core levels of the products of the adsorption of AcOH on α-Al₂O₃(1-102), changing how the surface is ended"], "slab": "The slab was cut from the bulk crystal, with 3 layers of five planes, of which the lowest is held. Its back is bare and relaxed. Here its cell has 92 O, 60 Al, 2 C and 4 H in all, on 1.22 nm², which makes 0.82 of the added species per nm².", "definition": "A binding energy is the energy that takes one electron out of that atom's core shell, with the other electrons relaxed and the nuclei held, as in the main line of an X-ray photoelectron spectrum (XPS). It counts from the clean face's vacuum level, with the substrate's own lines held where they are on the clean face, as spectra are aligned in practice. A measured spectrum counts from the sample's Fermi level, and so lies several eV lower, so it's the distances between the lines here, the substrate's included, that compare with one. A shift is this line less the other, so that a positive one is a higher binding energy. Its initial-state part is the change in the depth of the shell's Kohn–Sham level without a hole, and its final-state part is the rest, which is negative where the hole is better screened. Satellites, multiplets and vibrations are left out.", "method": "Plane-wave PAW DFT in VASP 6.6.1, in r²SCAN, HSE06 and PBEsol, all on that one structure, with a cutoff of 450 eV, real-space projectors, Gaussian smearing of 0.05 eV, the Γ point, and the Coulomb kernel cut off across the vacuum. The PAW files are O, Al_GW, C and H. Each energy is the difference of two self-consistent total energies, with and without the hole (ΔSCF). The hole is spherical and has no spin, and the rest of the core is frozen. The runs have no spin. The electron leaves the slab. Our own classical correction turns the thin slab, with a hole in every cell, into a thick solid with one hole. It treats the hole as a charge in a layered dielectric (after Komsa and Pasquarello, Phys. Rev. Lett. 110, 095505, 2013), whose permittivity is the slab's own answer to a field in r²SCAN. With a hole the bands' fillings are held, with few or no empty bands, so VASP's warnings of too few bands and of their order are expected. The energy is minimised until a step gains under 3 meV, or for at most 16 steps (twice, if those still gain over 30), in PBEsol from the ground state's orbitals, and then in each other functional from the last one's. That aims at the state which grows out of the ground state, though where the hole pulls an empty level down, electrons can drift into it. Charges are Bader's, from critic2, and count the hole's own. They're only a rough guide to a shift, since a hole makes its atom's basin swell, and the border between two atoms of one element moves easily. So a species' gain of Bader electrons overstates what the hole draws from the slab, most of all where its atom is bonded to the surface. A bond here is a distance within about 0.4 Å of the sum of two covalent radii.", "scale": "The calculation gives only differences, so each functional is made to match one measured line of each element, which no shift depends on: O 1s at 539.9 eV in H2O gas (as given by Ozaki et al., 2016); C 1s at 290.84 eV in CH4 gas (as given by Wang and Chong, 2025); Al 2p3/2 at 72.7 eV from the Fermi level in aluminium (as given by Preobrajenski et al., 2021), with HSE06 made to match r²SCAN on AlCl3 gas instead. ", "known_errors": "Our lab check was on OH, water and small molecules on oxides, half of them on TiO₂. r²SCAN missed 14 measured shifts between two lines of one element in one sample by 0.30 eV on average, or 11% of their mean size (HSE06 by 0.31 eV and PBEsol by 0.29 eV), and by 1.1 at most, and had the right sign in 14 of the 14 of 0.2 eV or more. It missed 4 distances between lines of unlike elements by 0.34 eV on average, or 0.16% (HSE06 by 0.26 eV and PBEsol by 0.53 eV), and by 0.5 at most. That met our own marks. The scale of Al is set in a metallic crystal, and carries over to other materials less well. On such scales r²SCAN's binding energies of gases were off from measurements by -0.1 to +0.1 eV for Sn, -1.2 to -0.3 eV for Ti, -1.1 to -0.3 eV for Cr, +0.3 to +0.4 eV for Fe and +0.2 to +0.9 eV for Co (at most 0.3%), and no other element was tested. A distance between such a line and another element's has that error too, and shifts between like compounds should be surer. On the molecules by which we chose the PAW files, r²SCAN's shifts differed on average from those of all-electron PySCF, whose whole core relaxes, by 0.03 eV for O (2%; 8 molecules; 0.05 eV in the final-state part alone), 0.05 eV for C (1%; 10 molecules; 0.03 eV in the final-state part alone) and 0.15 eV for Al (6%; 6 molecules; 0.09 eV in the final-state part alone). In tests on a few insulators and semiconductors, a line moved by 0.03 eV on average and 0.16 at most with the holes twice as far apart, at the same coverage (21 holes, in PBEsol); by 0.03 eV on average and 0.10 at most with a thicker slab (9 holes, in PBEsol); by 0.01 eV on average and 0.08 at most with a finer k-mesh (15 holes, in PBEsol); by 0.03 eV on average and 0.13 at most with a cutoff of 600 eV and exact projectors (9 holes, in r²SCAN). Between our thin slabs of one compound, the distance of the substrate's own lines from each other varies by up to about 0.4 eV (0.7 in SrTiO₃). No shift of a surface species from a free molecule was checked against measurements, and such a one also has the error of the face's vacuum level. The lines are for this coverage, and include the field of the species in the other cells. In three PBEsol tests outside metals, a quarter of the coverage moved a line by 0.14 to 0.37 eV, or 14 to 27% of the species' change to the vacuum level. A line also depends on its structure: bonds 0.02 Å shorter moved one molecule's Hf 4f by 0.22 eV.", "substrate": {"about": "Its own lines are of a hole on one atom near the clean slab's middle, which is only 4 Å under its outermost atoms, moved by their initial-state shifts to the mean of that element's atoms there.", "binding_energy_eV": {"Al 2p3/2": {"r²SCAN": 79.17, "HSE06": 79.05, "PBEsol": 78.95}, "O 1s": {"r²SCAN": 536.02, "HSE06": 535.91, "PBEsol": 536.13}}, "standard_deviation_of_those_atoms'_levels_in_r²SCAN_eV": {"Al": 0.0, "O": 0.06}, "electronic_permittivity_in_the_slab's_middle_in_r²SCAN": 3.1, "change_of_the_vacuum_level_from_the_clean_face's_in_r²SCAN_eV": -0.43}, "lines": [{"line": "O 1s", "atom": "O1", "which_is": "O in C2H3O2, bonded to C, and to Al of the surface", "atoms_like_it_with_itself": 2, "bond_lengths_ang": {"C": [1.28], "surface Al": [1.89]}, "hydrogen_bonds": ["accepted from O, 2.07 Å from the H"], "height_over_the_clean_face's_outermost_heavy_atom_ang": 1.5, "binding_energy_eV": {"r²SCAN": 537.76, "HSE06": 537.7, "PBEsol": 537.8}, "shifts": [{"from": "the substrate's own line", "eV": {"r²SCAN": 1.74, "HSE06": 1.8, "PBEsol": 1.68}, "initial-state_part_in_r²SCAN_eV": 1.18, "final-state_part_in_r²SCAN_eV": 0.56}, {"from": "free AcOH's O bonded to C", "eV": {"r²SCAN": -0.43, "HSE06": -0.49, "PBEsol": -0.46}, "initial-state_part_in_r²SCAN_eV": 0.9, "final-state_part_in_r²SCAN_eV": -1.33}], "in_r²SCAN": {"bader_charge_without_and_with_the_hole_e": [-1.35, -0.77], "species'_gain_of_bader_electrons_with_the_hole": 0.13, "range_of_the_like_atoms'_initial-state_shifts_from_this_one_eV": [0.0, 0.16], "correction_for_the_hole's_images_already_included_eV": 2.89}}, {"line": "C 1s", "atom": "C2", "which_is": "C in C2H3O2, bonded to 2 O and C", "atoms_like_it_with_itself": 1, "bond_lengths_ang": {"O": [1.26, 1.28], "C": [1.49]}, "height_over_the_clean_face's_outermost_heavy_atom_ang": 2.0, "rerun": "So r²SCAN and HSE06 were run again from r²SCAN's own ground state, which stops sooner, with less of that transfer, and those are the values here. Where a transfer is real, the first value may be the better one. PBEsol's correction for the images takes the new dipole too. At first r²SCAN gave 294.38 eV.", "doubt": "Its energy was slow to settle, probably as electrons drifted into a level that the hole pulls down. So every functional's value may include some or all of that transfer, and a measured line may be split, or lie higher. ", "binding_energy_eV": {"r²SCAN": 294.56, "HSE06": 294.83, "PBEsol": 294.36}, "shifts": [{"from": "free AcOH's C bonded to 2 O and C", "eV": {"r²SCAN": -0.7, "HSE06": -0.64, "PBEsol": -0.81}, "initial-state_part_in_r²SCAN_eV": 0.91, "final-state_part_in_r²SCAN_eV": -1.61}], "in_r²SCAN": {"bader_charge_without_and_with_the_hole_e": [1.67, 0.49], "species'_gain_of_bader_electrons_with_the_hole": 0.25, "correction_for_the_hole's_images_already_included_eV": 2.89}}, {"line": "C 1s", "atom": "C3", "which_is": "C in C2H3O2, bonded to 3 H and C", "atoms_like_it_with_itself": 1, "bond_lengths_ang": {"H": [1.09, 1.09, 1.09], "C": [1.49]}, "height_over_the_clean_face's_outermost_heavy_atom_ang": 3.2, "binding_energy_eV": {"r²SCAN": 290.85, "HSE06": 290.88, "PBEsol": 290.8}, "shifts": [{"from": "free AcOH's C bonded to 3 H and C", "eV": {"r²SCAN": -0.72, "HSE06": -0.73, "PBEsol": -0.76}, "initial-state_part_in_r²SCAN_eV": 0.22, "final-state_part_in_r²SCAN_eV": -0.94}], "in_r²SCAN": {"bader_charge_without_and_with_the_hole_e": [-0.04, -1.09], "species'_gain_of_bader_electrons_with_the_hole": 0.1, "correction_for_the_hole's_images_already_included_eV": 3.15}}, {"line": "Al 2p3/2", "atom": "Al4", "which_is": "surface Al bonded to 5 O, and to O of the species", "atoms_like_it_with_itself": 2, "bond_lengths_ang": {"O": [1.79, 1.84, 1.95, 2.06, 2.09], "species O": [1.89]}, "height_over_the_clean_face's_outermost_heavy_atom_ang": -0.2, "binding_energy_eV": {"r²SCAN": 79.32, "HSE06": 79.24, "PBEsol": 79.11}, "shifts": [{"from": "the substrate's own line", "eV": {"r²SCAN": 0.15, "HSE06": 0.19, "PBEsol": 0.16}, "initial-state_part_in_r²SCAN_eV": -0.06, "final-state_part_in_r²SCAN_eV": 0.21}], "in_r²SCAN": {"bader_charge_without_and_with_the_hole_e": [2.52, 2.96], "range_of_the_like_atoms'_initial-state_shifts_from_this_one_eV": [0.0, 0.25], "correction_for_the_hole's_images_already_included_eV": 2.64}}, {"line": "O 1s", "atom": "O5", "which_is": "surface O bonded to H and 3 Al", "atoms_like_it_with_itself": 1, "bond_lengths_ang": {"H": [0.97], "Al": [1.84, 2.01, 2.13]}, "hydrogen_bonds": ["donated to O, 2.07 Å from the H"], "height_over_the_clean_face's_outermost_heavy_atom_ang": 0.1, "binding_energy_eV": {"r²SCAN": 538.13, "HSE06": 538.05, "PBEsol": 538.11}, "shifts": [{"from": "the substrate's own line", "eV": {"r²SCAN": 2.12, "HSE06": 2.14, "PBEsol": 1.99}, "initial-state_part_in_r²SCAN_eV": 1.49, "final-state_part_in_r²SCAN_eV": 0.63}], "in_r²SCAN": {"bader_charge_without_and_with_the_hole_e": [-1.52, -0.92], "correction_for_the_hole's_images_already_included_eV": 2.67}}], "agreement_of_the_functionals": {"shifts_whose_sign_they_agree_on": 6, "shifts_whose_sign_they_disagree_on": 0, "their_mean_span": "0.10 eV, or 10% of the shifts' mean size"}, "clean_face's_top_atoms'_binding_energies_in_r²SCAN_eV": ["O bonded to 3 Al, 0.0 Å deep: 535.25", "Al bonded to 5 O, 0.4 Å deep: 79.54", "O bonded to 4 Al, 0.9 Å deep: 536.36", "Al bonded to 6 O, 1.7 Å deep: 79.37", "O bonded to 4 Al, 2.1 Å deep: 536.14"], "structure": {"about": "In Å, with z along the outward normal. The atoms with lines are numbered, and the rest of the species and the slab's nearest atoms follow.", "cell_ang": [[10.798, 0.0, 0.0], [0.674, 11.272, 0.0], [0.0, 0.0, 23.0]], "atoms": ["O1 0.00 0.00 0.00", "C2 0.67 0.98 0.48", "C3 0.14 1.64 1.70", "Al4 -0.94 -0.01 -1.64", "O5 2.35 -0.86 -1.36", "O 1.76 1.40 -0.01", "H -0.66 2.31 1.37", "H 0.91 2.24 2.20", "H -0.30 0.91 2.38", "H 1.64 -1.04 -0.72", "O -1.90 1.50 -1.48", "Al 3.24 -2.37 -1.95", "O -2.35 -1.18 -1.45", "Al 2.48 1.11 -1.71", "O 0.66 0.76 -2.45", "O -0.08 -1.73 -2.38", "O -1.69 -0.09 -3.58", "Al 1.33 -0.84 -3.23", "O 2.85 0.33 -3.54", "O 1.85 -3.45 -1.47", "Al -1.88 -1.97 -3.14", "O 2.46 -2.30 -3.61", "O 4.25 1.07 -1.48", "O 4.80 -1.48 -2.39", "Al -2.79 1.33 -3.15", "O 2.30 2.83 -2.43", "O 0.07 3.32 -1.49", "Al 4.66 0.24 -3.14", "Al 0.51 2.46 -3.18", "O -1.29 2.61 -3.62", "Al -1.66 3.24 -1.91", "Al -4.06 -1.26 -1.88", "O -4.32 0.53 -2.39"]}, "run_times": ["the ground state of a slab in VASP, in PBEsol and then r²SCAN and then HSE06, with its answer to a field (158 atoms): 1,351 s on 16 vCPUs (Intel Xeon).", "a core hole of a slab in VASP, in PBEsol and then r²SCAN and then HSE06, 5 runs (158 atoms): 739 to 1,451 s each on 16 vCPUs (AMD EPYC, Intel Xeon).", "a core hole of a slab in VASP, in r²SCAN and then HSE06 (158 atoms): 1,375 s on 16 vCPUs (Intel Xeon)."]}